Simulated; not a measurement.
{"film": "amorphous SnO₂", "guest": "Ca", "charge": "+2", "method": "Plane-wave PAW DFT in our DFT code, at Γ, in fixed periodic cells with one added atom of the guest. Many starts were proposed by a learned potential, and r²SCAN found every structure here, with a cutoff of 330 eV, coarse grids and a held total spin. Energies are single points at those structures, with a free spin and the program's search for lower electronic states, in r²SCAN, r²SCAN+rVV10 and PBEsol at 570 eV, and in HSE06 and DD-PBE0 at 510 eV. (The cutoffs are smooth, and the program's warnings quote their upper ends, 10% higher.) Another method may prefer another site, spin or path than r²SCAN's. DD-PBE0 is PBE0 with 1/ε∞ of exact exchange, here 0.23. A full shell with a wide gap was tested for a magnetic state only in r²SCAN. There is no spin–orbit coupling, and no thermal or zero-point term. A cell's highest filled and lowest empty Kohn–Sham levels are given where they lie at the guest, shifted for its images, which can put them outside the gap.", "cells": "The film is modelled by 6 periodic cells, with no surface, which were chosen from 8 for a low energy and a wide gap. First the learned potential PET-MAD-S 1.6 quenched them from the melt at a median rate of about 60 K/ps, with springs to keep hot anions from pairing. r²SCAN, in an earlier build of our DFT code, then aged each by keeping whichever of over 100 local disturbances lowered it, and r²SCAN+rVV10 relaxed it to zero stress. This record uses 2 of them.", "check_against_measurements": "This film and charge haven't been checked. In the method's main check, which it missed, singly charged ions' barriers in SiO₂ and As₂Se₃ were about a quarter too low. Six looser comparisons were from 56% too low to 31% too high, and four disputed or doubtful measurements were missed by factors of 2 to 9.", "known_errors": "Cells' barriers scatter by a median 21% of their mean. A missed chain leaves a barrier too high, and a missed site too low. Searched twice as hard from another seed, 11 barriers under 2.8 eV moved by a mean of 7% (37% at worst). Higher ones are usually too high: 11 moved by a mean of 12% (39% at worst), mostly downwards. The RPA, at r²SCAN's structures, differed from 113 full shells' barriers by a mean of 4%, and VASP's r²SCAN from 14 barriers by 1%. In cells four times as large, 9 barriers at charge +1 moved by a mean of 1.4%, and 3 other saddles weren't found again. Real films have rarer and deeper traps, and other defects, than a few small cells do.", "film_alone": {"atoms_in_a_cell": {"O": 70, "Sn": 35}, "density_g_per_cm3": 6.86, "r²SCAN_permittivity_at_Γ_as_a_median_of_three_cells": {"static": 14.66, "optical": 4.26}, "gap_at_Γ_eV": {"r²SCAN": 1.22, "r²SCAN+rVV10": 1.19, "PBEsol": 0.62, "HSE06": 2.26, "DD-PBE0": 2.8}}, "definitions": "A cell's barrier is the highest top on the lowest chain of hops found that takes the guest from its lowest site to a site at least 10 Å away, and counts from the lowest site. The search, in r²SCAN, pulled the guest from the low sites in many directions, ran elastic bands between some of them, converged the saddles that mattered, and relaxed to both sides of each. The other methods were run only at the first site and r²SCAN's one or two highest tops, so they can miss their own highest. It's that atom's own barrier, with no field and no other defect. The charge is the whole cell's, and the barrier has no correction for its images. The film's strain energy is that of its atoms as they stand, with the guest taken away, over the untouched film. Its lasting change compares the last site with the first, each emptied and relaxed. Two of the film's atoms count as bonded up to 0.33 Å over their covalent radii's sum, unless both are Si, Ge, B or P and they share two or more N, O or C neighbours. A bond is listed as broken or made only if their distance also changes by over 0.5 Å, and a metal's contacts with metals, Si or Ge aren't listed.", "this_charge's_mean_energy_over_the_stablest_at_mid-gap_eV": {"r²SCAN": 0.0, "HSE06": 0.0}, "mean_barrier_eV": {"r²SCAN": 3.57, "r²SCAN+rVV10": 3.61, "PBEsol": 3.39, "HSE06": 3.33, "DD-PBE0": 3.37}, "methods_spread_percent_of_r²SCAN's": 8, "methods_agree_on_the_cells'_order": true, "rates": {"about": "log₁₀ of the rate a second of such a move, from each method's mean barrier, with an assumed prefactor of 10¹³ a second, no field, and the film and the charge unchanged. An error of 0.2 eV is 1.5 powers of ten at 400 °C.", "100 °C": {"r²SCAN": -35.2, "r²SCAN+rVV10": -35.8, "PBEsol": -32.8, "HSE06": -32.0, "DD-PBE0": -32.5, "r²SCAN's_slowest_and_fastest_cells": [-36.4, -34.2]}, "400 °C": {"r²SCAN": -13.7, "r²SCAN+rVV10": -14.0, "PBEsol": -12.4, "HSE06": -11.9, "DD-PBE0": -12.2, "r²SCAN's_slowest_and_fastest_cells": [-14.4, -13.1]}}, "by_cell": {"cell 1": {"search": "10 paths that a learned potential proposed, 528 pulls and 15 bands met 204 sites and 63 converged saddles, in 20,421 force calls, of which the last 5,354 gained little or nothing. It had gone on from a lower site that was found after it first ended.", "barrier_eV": {"r²SCAN": 3.49, "r²SCAN+rVV10": 3.51, "PBEsol": 3.25, "HSE06": 3.35, "DD-PBE0": 3.37}, "r²SCAN": {"lowest_site": {"film's_bonds_changed": {"broken": {"Sn–O": 6}, "made": {"Sn–O": 7}}, "neighbours_Å": "O 2.20, O 2.29, O 2.32, O 2.40, O 2.48, O 2.82", "guest's_Bader_charge_e": 1.64, "cell's_moment_μB": 0, "film's_strain_energy_eV": 2.51, "atoms_within_3.6_Å_of_the_guest_xyz": "O 0.20 1.77 -1.28; O -0.88 -2.04 -0.57; O -1.87 1.06 0.87; O 0.54 1.00 2.11; O 1.75 -1.27 1.23; O -0.50 -1.77 2.14; Sn 0.35 -3.12 0.68; O 2.52 -0.91 -2.11; Sn 3.18 -1.33 -0.19; O 1.76 -2.90 -0.73; Sn 1.12 -0.97 3.15; Sn -1.31 1.27 2.98; O -2.54 1.57 -1.95"}, "highest_top": {"distance_from_the_lowest_site_Å": 3.0, "film's_bonds_changed_since_then": {"broken": {"Sn–O": 4}, "made": {"Sn–O": 4}}, "neighbours_Å": "O 2.08, O 2.12, O 2.17, O 2.46, O 2.56", "guest's_Bader_charge_e": 1.56, "cell's_moment_μB": 0, "film's_strain_energy_eV": 4.48, "atoms_within_3.6_Å_of_the_guest_xyz": "O -0.48 0.02 2.03; O -0.89 1.72 -0.87; O 0.86 -0.75 -1.85; O 2.03 -0.78 1.16; O -2.41 -0.86 -0.13; Sn 2.69 -0.96 -0.92; Sn -2.18 -1.00 1.84; Sn -0.79 -1.64 -2.65; Sn 0.98 -1.07 2.92; O -0.91 -2.99 -1.02; O 3.26 0.91 -0.15; O -3.02 1.16 1.42; Sn -0.01 3.54 -0.32"}, "hops": [{"top_eV": 0.5, "neighbours_at_the_top_Å": "O 2.15, O 2.18, O 2.41, O 2.43, O 2.49, O 2.80", "next_site_eV": 0.21, "neighbours_there_Å": "O 2.21, O 2.30, O 2.34, O 2.52, O 2.61, O 2.71", "guest_moves_Å": 1.8, "film's_largest_move_Å": 0.6, "lesser_sites_passed": 2}, {"top_eV": 1.99, "neighbours_at_the_top_Å": "O 2.11, O 2.23, O 2.42, O 2.54, O 2.71", "next_site_eV": 0.05, "neighbours_there_Å": "O 2.25, O 2.31, O 2.36, O 2.37, O 2.40, O 2.49", "guest_moves_Å": 2.0, "film's_largest_move_Å": 1.3, "lesser_sites_passed": 4}, {"top_eV": 3.49, "neighbours_at_the_top_Å": "O 2.08, O 2.12, O 2.17, O 2.46, O 2.56", "next_site_eV": 1.66, "neighbours_there_Å": "O 2.17, O 2.20, O 2.28, O 2.40, O 2.42, O 2.42, O 2.51", "guest_moves_Å": 5.7, "film's_largest_move_Å": 0.9, "lesser_sites_passed": 7}, {"top_eV": 2.64, "neighbours_at_the_top_Å": "O 2.13, O 2.21, O 2.26, O 2.29, O 2.41, O 2.43, O 2.72", "next_site_eV": 1.78, "neighbours_there_Å": "O 2.14, O 2.24, O 2.25, O 2.30, O 2.30, O 2.34, O 3.01", "guest_moves_Å": 0.3, "film's_largest_move_Å": 0.8, "lesser_sites_passed": 1}, {"top_eV": 3.09, "neighbours_at_the_top_Å": "O 2.09, O 2.18, O 2.19, O 2.29, O 2.51, O 2.69", "next_site_eV": 0.82, "neighbours_there_Å": "O 2.20, O 2.22, O 2.23, O 2.24, O 2.48, O 2.71, O 2.84, O 2.86", "guest_moves_Å": 3.5, "film's_largest_move_Å": 2.1, "lesser_sites_passed": 1}, {"top_eV": 2.43, "neighbours_at_the_top_Å": "O 2.12, O 2.15, O 2.16, O 2.59, O 2.60, O 2.71, O 2.81", "next_site_eV": 1.11, "neighbours_there_Å": "O 2.12, O 2.27, O 2.31, O 2.34, O 2.36, O 2.42", "guest_moves_Å": 3.3, "film's_largest_move_Å": 0.7}], "film's_bonds_changed_at_the_end": {"broken": {"Sn–O": 5}, "made": {"Sn–O": 4}}, "lasting_change_in_the_film_eV": -0.71}}, "cell 2": {"search": "4 paths that a learned potential proposed, 237 pulls and 17 bands met 95 sites and 23 converged saddles, in 8,611 force calls, of which the last 4,857 gained little or nothing.", "barrier_eV": {"r²SCAN": 3.66, "r²SCAN+rVV10": 3.7, "PBEsol": 3.54, "HSE06": 3.31, "DD-PBE0": 3.37}, "r²SCAN": {"lowest_site": {"film's_bonds_changed": "none", "neighbours_Å": "O 2.20, O 2.23, O 2.27, O 2.42, O 2.48, O 2.55, O 2.81, O 2.83", "guest's_Bader_charge_e": 1.58, "cell's_moment_μB": 0, "film's_strain_energy_eV": 1.81, "atoms_within_3.6_Å_of_the_guest_xyz": "O 0.90 -1.11 -1.67; O -1.98 1.00 0.23; O 1.30 0.36 1.83; O 0.63 -2.07 1.09; O 0.07 2.31 0.90; O -0.08 1.55 -2.02; O 2.39 1.27 -0.76; O -1.41 -0.41 2.42; Sn -1.39 2.75 -0.46; Sn -0.12 1.28 2.85; Sn 1.77 0.52 -2.53; O -2.50 -1.92 0.31; O -2.32 -0.33 -2.24; Sn 1.76 -2.63 -0.75; Sn -1.24 -2.38 1.85; Sn -3.39 -0.10 -0.48; Sn 2.29 -1.31 2.19; O 3.13 -1.40 0.35"}, "highest_top": {"distance_from_the_lowest_site_Å": 2.6, "film's_bonds_changed_since_then": {"broken": {"Sn–O": 8}, "made": {"Sn–O": 5}}, "neighbours_Å": "O 2.08, O 2.15, O 2.28, O 2.36, O 2.59, O 2.63, Sn 2.87", "guest's_Bader_charge_e": 1.56, "cell's_moment_μB": 0, "film's_strain_energy_eV": 3.9, "atoms_within_3.6_Å_of_the_guest_xyz": "O -1.71 0.66 0.98; O 1.32 -1.60 -0.57; O -1.08 -0.67 -1.89; O 1.92 0.36 1.33; O 1.90 1.48 -0.95; O -1.66 -2.01 0.28; Sn 1.33 2.39 0.86; Sn -0.45 -2.52 -1.50; O -0.44 3.08 0.14; Sn 3.10 -0.29 -0.35; O -1.31 2.11 -1.95; Sn -2.27 2.32 -0.14; Sn -3.18 -0.60 0.64; O 0.04 2.22 2.53; O 0.45 -2.65 2.19"}, "hops": [{"top_eV": 3.66, "neighbours_at_the_top_Å": "O 2.08, O 2.15, O 2.28, O 2.36, O 2.59, O 2.63, Sn 2.87", "next_site_eV": 0.53, "neighbours_there_Å": "O 2.21, O 2.22, O 2.31, O 2.33, O 2.39, O 2.49, O 2.62", "guest_moves_Å": 3.5, "film's_largest_move_Å": 3.0, "lesser_sites_passed": 3}, {"top_eV": 0.83, "neighbours_at_the_top_Å": "O 2.17, O 2.25, O 2.27, O 2.34, O 2.43, O 2.46, O 2.55, O 2.99", "next_site_eV": 0.15, "neighbours_there_Å": "O 2.19, O 2.28, O 2.32, O 2.40, O 2.45, O 2.48, O 2.53, O 2.73, O 2.85", "guest_moves_Å": 0.3, "film's_largest_move_Å": 1.6, "lesser_sites_passed": 1}, {"top_eV": 3.2, "neighbours_at_the_top_Å": "O 2.10, O 2.15, O 2.23, O 2.26, O 2.45, O 2.98", "next_site_eV": 2.41, "neighbours_there_Å": "O 2.09, O 2.19, O 2.21, O 2.29, O 2.37, O 2.56, O 2.93", "guest_moves_Å": 3.3, "film's_largest_move_Å": 2.3, "lesser_sites_passed": 3}, {"top_eV": 3.14, "neighbours_at_the_top_Å": "O 2.16, O 2.19, O 2.25, O 2.31, O 2.37, O 2.69, O 2.85", "next_site_eV": 1.61, "neighbours_there_Å": "O 2.16, O 2.24, O 2.24, O 2.29, O 2.30, O 2.71, O 2.76, O 2.99", "guest_moves_Å": 0.2, "film's_largest_move_Å": 1.8}, {"top_eV": 3.22, "neighbours_at_the_top_Å": "O 2.11, O 2.15, O 2.19, O 2.22, O 2.64", "next_site_eV": 2.46, "neighbours_there_Å": "O 2.23, O 2.24, O 2.29, O 2.32, O 2.36, O 2.46, O 2.53, O 2.58", "guest_moves_Å": 3.5, "film's_largest_move_Å": 1.6, "lesser_sites_passed": 3}, {"top_eV": 2.98, "neighbours_at_the_top_Å": "O 2.20, O 2.27, O 2.28, O 2.33, O 2.43, O 2.44, O 2.45, O 2.51", "next_site_eV": 1.71, "neighbours_there_Å": "O 2.28, O 2.31, O 2.31, O 2.35, O 2.46, O 2.47, O 2.50, O 2.52", "guest_moves_Å": 0.5, "film's_largest_move_Å": 1.6, "lesser_sites_passed": 1}], "film's_bonds_changed_at_the_end": {"broken": {"Sn–O": 3}, "made": {"Sn–O": 1}}, "lasting_change_in_the_film_eV": 0.0}}}, "run_times": ["further relaxations at one charge, in r²SCAN at the searches' cutoff, in our DFT code, 2 runs (106 atoms): 67 to 72 s each on one H100.", "a stretch of the search for hops, in r²SCAN at the searches' cutoff, in our DFT code, 6 runs (106 atoms): 314 to 816 s each on one H100.", "searches for saddles and their ends with a learned potential, and not DFT, 6 runs (106 atoms): 286 to 739 s each on one shared H100.", "saddles from proposed paths, in r²SCAN at the searches' cutoff, in our DFT code, 3 runs (106 atoms): 77 to 121 s each on one H100.", "bands that could complete a lower chain, in r²SCAN at the searches' cutoff, in our DFT code, 2 runs (106 atoms): 23 to 48 s each on one H100.", "relaxations of the film with the guest taken out, in r²SCAN at the searches' cutoff, in our DFT code, 3 runs (105 atoms): 189 to 231 s each on 4 vCPUs (AMD EPYC 9755).", "single points in r²SCAN, with the search for lower states, in our DFT code, 8 runs (105 to 106 atoms): 45 to 352 s each on 8 vCPUs (AMD EPYC 9755).", "single points in r²SCAN, then r²SCAN+rVV10, then PBEsol, with the search for lower states, in our DFT code, 4 runs (106 atoms): 133 to 202 s each on 8 vCPUs (AMD EPYC 9755).", "single points in HSE06, then DD-PBE0, with the search for lower states, in our DFT code, 4 runs (106 atoms): 28 to 36 s each on one H100."]}